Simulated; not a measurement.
{"title": "Ge dissolved in Pd₂Si", "series": ["Ge in silicides, between the sites", "Ge in silicides, on a metal's site", "Ge in silicides, on a non-metal's site", "Guests in Pd₂Si, between the sites", "Guests in Pd₂Si, on the Pd site", "Guests in Pd₂Si, on the Si site"], "method": "Plane-wave PAW DFT in our DFT code, in a neutral periodic cell of the ideal crystal, of fixed size, at 0 K, with no zero-point energy or spin–orbit coupling. The learned potential PET-OMat-S 1.0 proposed starting structures, and gives none of the values. r²SCAN relaxed them with quicker settings: a 2×2×2 k-mesh, a smearing of 0.2 eV, coarser grids, larger cores for a host's late metals, and plane waves that fade out around 390 eV. r²SCAN's energies are single points at those structures, on a 6×6×5 mesh (interpolated from a coarser one) with that cutoff at 390 eV and a search for lower electronic and magnetic states, and are extrapolated from a smearing of 0.1 eV to none. PBEsol, RPBE and optB86b-vdW gave single points on the coarse mesh, with spin only where r²SCAN has moments and with those structures stretched to each one's own lattice, and take r²SCAN's correction for the mesh.", "definitions": "A solution energy is that of putting one guest atom in the crystal, and is positive where that costs energy. The guest comes from diamond-cubic Ge. A removed host atom goes to a reservoir at either of two limits. Each is where the host meets that pure element (face-centred cubic Pd; diamond-cubic Si) or, if that comes first, where the other element's vacancies cost nothing. Each method has its own limits, which are named as in r²SCAN. These are outer bounds, which ignore antisites, the host's other compounds and any that the guest would form. A relaxation volume is by how much the defect would swell the crystal at a fixed shape (which the bulk modulus also assumes), from the cell's pressure. The strain energy is roughly what that swelling would take off the solution energy, and hasn't been taken off. A route's highest saddle includes the making of any vacancy, and so is its activation energy in equilibrium, along its easiest direction. Routes and sites that aren't listed aren't compared, and may be lower.", "known_errors": "These solution energies haven't been checked against measurements. Interstitials' barriers in compounds haven't been checked against measurements. In compounds, activation energies were on average 51% off the measured ones, and 9 of 10 were too high. That misses our mark for the values. In tests, a final mesh 1.6 times as dense moved 9 solution energies by 0.03 eV on average (0.9% of their size, and 0.06 eV at most). Cells of twice the size moved 15 solution energies by 0.05 eV on average (1.4% of their size, and 0.19 eV at most). VASP in our DFT code's place moved 9 solution energies by 0.01 eV on average (0.3% of their size, and 0.03 eV at most).", "doubts": ["Some of these results are doubtful; see the notes after them."], "host": {"name": "Pd₂Si", "structure": "Fe₂P type", "space_group": "P-62m (189)", "r²SCAN lattice constants, Å": [6.468, 6.468, 3.505], "r²SCAN bulk modulus, GPa": 194, "supercell": "108 sites, at least 11.2 Å from their images", "formation energy, eV per atom": {"r²SCAN": -0.69, "PBEsol": -0.76, "RPBE": -0.66, "optB86b-vdW": -0.67}, "r²SCAN mean Bader charges, e": {"Pd": -0.39, "Si": 0.78}, "r²SCAN chemical potentials, in eV from the pure elements'": {"Pd-rich": {"Pd": 0.0, "Si": -2.08}, "Si-rich": {"Pd": -1.04, "Si": 0.0}}}, "sites": {"on the Pd site": {"solution energy, eV": {"against pure Pd": {"r²SCAN": 2.05, "PBEsol": 1.71, "RPBE": 1.68, "optB86b-vdW": 1.73}, "Pd-rich": {"r²SCAN": 2.05, "PBEsol": 1.71, "RPBE": 1.68, "optB86b-vdW": 1.73}, "Si-rich": {"r²SCAN": 1.01, "PBEsol": 0.57, "RPBE": 0.69, "optB86b-vdW": 0.72}}, "agreement": "r²SCAN, PBEsol, RPBE and optB86b-vdW put its value against pure Pd from 1.68 to 2.05 eV, a spread of 18% of r²SCAN's value.", "in r²SCAN": {"guest's nearest atoms' distances, Å": {"Pd": [2.71, 2.71, 2.72, 2.72, 2.73, 2.73, 3.37, 3.39, 3.51, 3.51], "Si": [2.73, 2.84, 2.84, 2.85, 2.85]}, "guest's Bader charge, e": 0.3, "guest's Bader volume, Å³": 14.8, "guest's moment, μB": 0.0, "relaxation volume, Å³": 4.4, "those distances in the perfect crystal, Å": {"Si": [2.55, 2.65, 2.65, 2.65, 2.65], "Pd": [2.82, 2.82, 2.85, 2.85, 2.85, 2.85]}, "guest's distance from the site, Å": 0.07, "largest move of a host atom, Å": 0.26, "strain energy of the fixed cell, eV": 0.01, "atoms around the guest (x y z from it, Å)": "Pd -1.59 -1.43 -1.66; Pd -1.59 -1.43 1.67; Pd -1.59 1.45 -1.66; Pd -1.59 1.45 1.66; Pd 2.19 0.01 1.63; Pd 2.19 0.01 -1.63; Si -2.73 0.01 0.00; Si 0.77 -1.95 -1.92; Si 0.77 -1.95 1.92; Si 0.78 1.97 -1.91; Si 0.77 1.97 1.91; Pd -0.41 -3.34 0.00; Pd -0.40 3.36 0.00", "each Wyckoff site's energy over the lowest, with the quicker settings, eV": [["3f", 0.65], ["3g", 0.0]]}}, "on the Si site": {"solution energy, eV": {"against pure Si": {"r²SCAN": 0.38, "PBEsol": 0.46, "RPBE": 0.36, "optB86b-vdW": 0.35}, "Pd-rich": {"r²SCAN": -1.69, "PBEsol": -1.84, "RPBE": -1.63, "optB86b-vdW": -1.67}, "Si-rich": {"r²SCAN": 0.38, "PBEsol": 0.46, "RPBE": 0.36, "optB86b-vdW": 0.35}}, "agreement": "r²SCAN, PBEsol, RPBE and optB86b-vdW put its value against pure Si from 0.35 to 0.46 eV, a spread of 29% of r²SCAN's value.", "in r²SCAN": {"guest's nearest atoms' distances, Å": {"Pd": [2.45, 2.45, 2.45, 2.72, 2.72, 2.72, 2.72, 2.73, 2.73]}, "guest's Bader charge, e": 0.41, "guest's Bader volume, Å³": 13.5, "guest's moment, μB": 0.0, "relaxation volume, Å³": 2.9, "those distances in the perfect crystal, Å": {"Pd": [2.41, 2.41, 2.41, 2.65, 2.65, 2.65, 2.65, 2.65, 2.65]}, "guest's distance from the site, Å": 0.0, "largest move of a host atom, Å": 0.09, "strain energy of the fixed cell, eV": 0.0, "atoms around the guest (x y z from it, Å)": "Pd 0.87 2.29 0.00; Pd 1.55 -1.90 0.00; Pd -2.42 -0.40 0.00; Pd -1.34 1.58 1.76; Pd -0.70 -1.95 1.76; Pd -1.34 1.58 -1.77; Pd -0.70 -1.95 -1.77; Pd 2.04 0.37 1.76; Pd 2.04 0.37 -1.77; Si 0.00 0.00 3.48; Si 0.00 0.00 -3.48", "each Wyckoff site's energy over the lowest, with the quicker settings, eV": [["2c", 0.0], ["1b", 0.31]]}}, "added, as an interstitial": {"solution energy, eV": {"r²SCAN": 0.37, "PBEsol": 0.29, "RPBE": 0.23, "optB86b-vdW": 0.34}, "agreement": "r²SCAN, PBEsol, RPBE and optB86b-vdW put it from 0.23 to 0.37 eV, a spread of 38% of r²SCAN's value.", "in r²SCAN": {"form": "The guest lies off the sites, 1.75 Å from the nearest. Empty or shared sites: Si (1.8 Å from the guest), Si (1.8 Å from the guest). An atom of Si (2.8 Å from the guest) lies off the sites, 2.36 Å from an atom of Pd. An atom of Si (2.8 Å from the guest) lies off the sites, 2.36 Å from an atom of Pd.", "guest's nearest atoms' distances, Å": {"Pd": [2.4, 2.4, 2.41, 2.85, 2.85, 2.85, 2.85, 2.85, 2.86], "Si": [2.82, 2.82]}, "guest's Bader charge, e": 0.37, "guest's Bader volume, Å³": 13.5, "guest's moment, μB": 0.0, "relaxation volume, Å³": 18.2, "atoms around the guest (x y z from it, Å)": "Pd 2.34 -0.53 0.00; Pd -0.71 2.30 0.00; Pd -1.64 -1.76 0.00; Si 0.00 0.00 2.82; Si 0.00 0.00 -2.82; Pd 0.76 -2.11 -1.75; Pd 0.76 -2.11 1.76; Pd 1.45 1.71 -1.76; Pd -2.21 0.40 -1.76; Pd 1.45 1.71 1.76; Pd -2.21 0.41 1.76", "strain energy of the fixed cell, eV": 0.13}}}, "compared": {"Pd-rich": {"lowest of these sites": {"r²SCAN": "Si site", "PBEsol": "Si site", "RPBE": "Si site", "optB86b-vdW": "Si site"}, "each route's highest saddle over the guest on its lowest site, eV": {"as an interstitial": {"r²SCAN": 5.23, "PBEsol": 5.39, "RPBE": 4.75, "optB86b-vdW": 5.09}, "by Pd vacancies": {"r²SCAN": 5.85, "PBEsol": 6.16, "RPBE": 5.33, "optB86b-vdW": 5.8}}, "lowest of these routes": {"r²SCAN": "as an interstitial", "PBEsol": "as an interstitial", "RPBE": "as an interstitial", "optB86b-vdW": "as an interstitial"}}, "Si-rich": {"lowest of these sites": {"r²SCAN": "interstitial", "PBEsol": "interstitial", "RPBE": "interstitial", "optB86b-vdW": "interstitial"}, "each route's highest saddle over the guest on its lowest site, eV": {"as an interstitial": {"r²SCAN": 3.17, "PBEsol": 3.26, "RPBE": 2.89, "optB86b-vdW": 3.08}, "by Pd vacancies": {"r²SCAN": 1.71, "PBEsol": 1.74, "RPBE": 1.48, "optB86b-vdW": 1.77}}, "lowest of these routes": {"r²SCAN": "by Pd vacancies", "PBEsol": "by Pd vacancies", "RPBE": "by Pd vacancies", "optB86b-vdW": "by Pd vacancies"}}}, "notes_on_the_results": {"doubts": ["The route by Pd vacancies has doubts, which its own record lists."]}, "run_times": ["r²SCAN relaxation of the perfect supercell, in our DFT code (108 atoms): 83 s on 16 vCPUs (AMD EPYC).", "r²SCAN single points at the full cutoff, on the fine mesh with a search for lower electronic states, and on the coarse mesh, in our DFT code, 6 runs (108 to 109 atoms): 28 to 33 s each on one H100.", "single points in PBEsol, RPBE, optB86b-vdW, in our DFT code, 4 runs (108 to 109 atoms): 10 to 25 s each on one H100.", "relaxations of a reference crystal or molecule in each functional, in our DFT code, 8 runs (1 to 9 atoms): 5 to 43 s each on 8 vCPUs (AMD EPYC, Intel Xeon).", "a search for single sites' forms with the learned potential PET-OMat-S 1.0, which only proposes structures, 2 runs (108 atoms): 105 to 128 s each on 4 vCPUs (AMD EPYC).", "r²SCAN relaxations of one site, in our DFT code, 2 runs (108 atoms): 157 to 253 s each on 8 vCPUs (AMD EPYC 9755).", "a search for forms and paths with the learned potential PET-OMat-S 1.0, which only proposes structures, 2 runs (109 atoms): 1,774 to 2,224 s each on 8 vCPUs (AMD EPYC).", "a stretch of the search for the lowest path, which is many r²SCAN relaxations and elastic bands, in our DFT code (109 atoms): 496 s on one H100."]}